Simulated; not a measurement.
{"formula": "BaCu2Al", "space_group": "P6_3/mmc", "property": "plasma frequency and Fermi velocity", "method": {"name": "r²SCAN", "program": "The DFT code and BoltzTraP2 26.3.1", "known_error": "In our tests on 28 metals, its plasma frequencies missed the measured ones by 13% in the median and were mostly too high, most of all in the magnets Fe and FeSn, at 1.7 and 2.6 times the measured."}, "notes": ["BoltzTraP2 interpolated the bands from 240 irreducible k-points. The sums over the Fermi surface are at 300 K, without spin–orbit coupling. The plasma frequency is Drude's, unscreened. All electrons are taken to have one mean free path λ, which isn't calculated. Correlations that make electrons heavier are left out."], "values": {"plasma_frequency_eV": 4.92, "rms_fermi_velocity_1e5_m_per_s": 6.62, "resistivity_times_mean_free_path_1e-16_ohm_m2": 15.0, "lowest_plasma_frequency_eV": 2.15, "highest_plasma_frequency_eV": 5.84, "resistivity_times_mean_free_path_along_best_axis_1e-16_ohm_m2": 11.2, "resistivity_times_mean_free_path_along_worst_axis_1e-16_ohm_m2": 48.7}, "structure": {"cell": {"a": 4.298, "c": 11.491}, "sites": [["Ba", "2c", "1/3", "2/3", 0.25], ["Cu", "4f", "1/3", "2/3", 0.5267], ["Al", "2a", 0, 0, 0]], "relaxed_in": "r²SCAN", "starting_structure": "a calculated one from the Alexandria database"}, "ground_state": {"method": "r²SCAN", "program": "dft", "energy_above_hull_meV_per_atom": 0, "magnetic_order": "none"}, "notes_on_the_results": {"notes": ["The plasma frequency is 5.84 eV in the ab plane and 2.15 along c, with a root mean square of 4.92. On their own k-mesh, these sums have 0.49 states per eV and atom at the Fermi level.", "The resistivity times λ is 11.2 × 10⁻¹⁶ Ω m² in the ab plane and 48.7 along c, with a harmonic mean of 15.0."]}, "run_times": {"this_property": ["r²SCAN single point with band energies, 2 runs (8 atoms, 324 k-points): 11 s (bands at 48 k-points) and 27 s (bands at 108 k-points) on 4 vCPUs.", "r²SCAN single point with band energies, 3 runs (8 atoms, 324 k-points): from 6 s (bands at 240 k-points) to 11 s (bands at 320 k-points) on 16 vCPUs (AMD EPYC), summing to 26 s.", "BoltzTraP2, band interpolation and Boltzmann transport, 3 runs (8 atoms, 5 bands): from 13 s (240 irreducible k-points) to 14 s (108 irreducible k-points) on 4 vCPUs (AMD EPYC), summing to 41 s.", "Together these used 12 vCPU-minutes."]}}